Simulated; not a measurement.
{"property": "formation energy and charge levels of a defect in a 2D semiconductor or insulator", "host": "monolayer MoSSe (Janus 2H)", "formula": "MoSSe", "defect": "a vacancy on a site of Mo beside a vacancy on a site of S", "symbol": "v_Mo–v_S", "series": ["Atoms on a site of Mo, beside a vacancy on a site of S, in monolayer MoSSe, with what is put in changing", "Monolayers with a vacancy on the site of a cation beside a vacancy on the site of an anion, with the host changing"], "method": "Plane-wave PAW DFT in our DFT code, on a free-standing monolayer that repeats only in its plane, with no symmetry and no vibrations. r²SCAN+rVV10 made 126 rough relaxations in a cell of 48 sites at one k-point, from different sites, remade bonds, random moves and net spins, and from the lowest neutral shapes among 120 relaxations in a learned potential. The search had no starts from the learned potential PET-MAD. In 3,051 other cases its starts gave a neutral form over 0.1 eV (4% of a typical gap) below the other first starts' in 1.0%, and such a form of another defect in 2.4%. That test covered only neutral states. r²SCAN+rVV10 relaxed the lowest few at each charge in the main cell of 108 sites at Γ, and HSE06, which has no dispersion here, relaxed the lowest few of those, and each charge's shape at the next. r²SCAN+rVV10 also tried HSE06's lowest. rev-vdW-DF2 relaxed only r²SCAN+rVV10's lowest, or failing that HSE06's. Each of these three functionals has its own lattice, which is held. Forces were brought under 0.025 eV/Å. The charges from −2 to +2 were tried. The screened hybrid is a single point on HSE06's structure. It is r²SCAN with a share of exact exchange that follows the sheet's calculated screening, from 6% at short range to 100% at long range. Spin–orbit coupling is only in the values that name it, which are single points with any moment along the normal. Each listed charge's lowest state in the main cell was tested by our DFT code's search for lower electronic states. A charged cell is corrected to a lone defect by our own form of the dielectric-slab correction (after Komsa and others, Phys. Rev. X 4, 031044), with r²SCAN+rVV10's static polarisabilities and the far atoms' potentials.", "lab_check_and_known_error": "This kind missed its lab check for levels, sites and ionisation energies, and passed it for the type of doping. The levels were measured by tunnelling in Mo and W dichalcogenides on substrates, while these sheets are free, and are themselves uncertain by 0.1 to 0.35 eV. With spin–orbit shifts added, HSE06's one-electron levels missed 21 measured depths by 0.30 eV on average (14% of the gap, against a mark of 10%), mostly by being shallower, and ordered 87% of clearly different pairs rightly. Its charge transition levels missed 12 by 0.29 eV (15%), the screened hybrid's by 0.27 (14%), and both ordered only 55% rightly. HSE06 had the measured type of doping in 24 of 26 cases, and the site, shape or spin in 10 of 14, some of them measured on thicker crystals, and two hosts' ionisation energies missed by 3% on average. Before doubtful measurements were set aside those were 25 of 29, 10 of 15 and, for three hosts, 6%. No formation energy was checked against a measurement. In r²SCAN+rVV10, and mostly in Mo and W dichalcogenides, a cell about twice as large moved formation energies and levels by 0.02 eV on average (under 1% of the mean energy or gap), though a shallow carrier's can move by 0.2. In that functional VASP repeated 49 formation energies to 0.02 eV on average (0.7% of their mean size), and 99 levels to under 0.01 eV (0.3% of the gap). In 59 cases from across this kind, a search with three times the starts found an HSE06 state that was over 0.1 eV lower (4% of a typical gap) at 10 of 195 charges, by up to 0.85 eV, though at none in a Mo or W dichalcogenide.", "definitions": "A defect counts as named while its guests stay near their sites and no other atom leaves its own by most of a bond. Other defects of the same atoms, such as swaps, weren't searched in full. Charge transition levels are thermodynamic, between the lowest shapes and spins found at each charge, and include the weakly screened energy of charging a sheet in vacuum. Of the band gaps, only the screened hybrid's and G₀W₀'s have that energy too, so a level just beyond another method's edge (a negative depth) can be inside a free sheet's gap. The screened hybrid's depths can be a few tenths of an eV too large, as its gap is mostly wider than G₀W₀'s and lacks spin–orbit coupling. A substrate or a dielectric would narrow the gap, and make donors and acceptors shallower. A carrier spreads over the cell if its mean weight on the outer half of the atoms is over 60% of that on all. A charge that is only such a carrier isn't counted, and a method that doesn't hold a charge has no value for its levels. A defect that is positive at mid-gap acts as a donor, and one that is negative as an acceptor, while a neutral one may still be a deep trap. There two charges are given where a level lies within 0.1 eV, and a neutral defect's spread carrier counts as given up. The screening length is 2π times the in-plane polarisability. One-electron levels are Kohn–Sham eigenvalues above that method's valence band, aligned by the far atoms with no charge correction. They're among the ten bands on either side of the last filled one, less those that spread over the cell. Without spin or spin–orbit coupling each holds two electrons. HSE06's solid reservoirs have r²SCAN+rVV10's cells, which are scaled to its own minimum unless they hold layers, chains or molecules. In a limit that is rich in one of the host's elements, the monolayer sets the other's, and no further compound is considered. A method in which the monolayer is unstable against its elements has no such limits. Heights count from the bent sheet, and nearest atoms are in Å from the defect's middle, with z along the normal. Moments are Hirshfeld's. A small v is a vacancy.", "notes": ["In HSE06 the level to the charge +2 lies well inside the valence band, and isn't listed.", "At the charge -1 the atoms ended as another defect than HSE06's, or didn't settle, in rev-vdW-DF2, so those values are left out.", "In the screened hybrid the charge -2 is stable over less than 0.15 eV, which is within the method's error."], "host_values": {"vacuum": "Energies count from the mean of the two faces' vacuum levels. In HSE06 that of the S face, at positive z, lies 0.78 eV above the Se face's.", "lattice_constants_Å": {"HSE06": [3.215], "r²SCAN+rVV10": [3.237], "rev-vdW-DF2": [3.236]}, "bonds_in_HSE06_Å": {"Mo–S": [2.4], "Mo–Se": [2.5]}, "band_gap_eV": {"HSE06": 2.1, "screened hybrid": 2.59, "r²SCAN+rVV10": 1.67, "rev-vdW-DF2": 1.61, "r²SCAN+rVV10 with spin–orbit coupling": 1.6, "G₀W₀ from r²SCAN, on HSE06's structure": 2.33}, "valence_band_from_the_vacuum_eV": {"HSE06": -6.07, "screened hybrid": -6.33, "r²SCAN+rVV10": -5.88, "rev-vdW-DF2": -5.86, "r²SCAN+rVV10 with spin–orbit coupling": -5.82}, "static_screening_length_in_r²SCAN+rVV10_Å": 46.3, "formation_energy_eV_per_formula_unit": {"HSE06": -2.58, "r²SCAN+rVV10": -2.38, "rev-vdW-DF2": -2.23}}, "formation_energy_when_neutral_eV": {"from bcc Mo and α-S": {"HSE06": 8.06, "r²SCAN+rVV10": 7.62, "rev-vdW-DF2": 7.27}}, "energy_to_part_it_into_its_two_neutral_defects_eV": {"HSE06": 2.17, "r²SCAN+rVV10": 2.21, "rev-vdW-DF2": 2.03}, "charge_with_the_Fermi_level_at_mid_gap": {"HSE06": "0", "screened hybrid": "0", "r²SCAN+rVV10": "0"}, "charges_stable_within_the_gap": {"HSE06": [1, 0, -1], "screened hybrid": [1, 0, -1, -2]}, "charge_transition_levels": [{"transition": "(+1/0)", "caution": "Some of these results are doubtful; see the notes after them.", "from_the_vacuum_eV": {"HSE06": -5.86, "screened hybrid": -5.85, "r²SCAN+rVV10": -5.86, "rev-vdW-DF2": -5.87, "r²SCAN+rVV10 with spin–orbit coupling": -5.86}, "above_the_valence_band_eV": {"HSE06": 0.21, "screened hybrid": 0.48, "r²SCAN+rVV10": 0.02, "rev-vdW-DF2": -0.01, "r²SCAN+rVV10 with spin–orbit coupling": -0.04}, "below_the_conduction_band_eV": {"HSE06": 1.89, "screened hybrid": 2.11, "r²SCAN+rVV10": 1.65, "rev-vdW-DF2": 1.63, "r²SCAN+rVV10 with spin–orbit coupling": 1.64}, "notes_on_the_results": {"caution": ["At the charge +1 the same atoms were 0.3 eV lower as another defect, in r²SCAN+rVV10's rough search, which isn't counted."]}}, {"transition": "(0/-1)", "from_the_vacuum_eV": {"HSE06": -4.87, "screened hybrid": -4.86, "r²SCAN+rVV10": -4.87, "r²SCAN+rVV10 with spin–orbit coupling": -4.86}, "above_the_valence_band_eV": {"HSE06": 1.2, "screened hybrid": 1.47, "r²SCAN+rVV10": 1.01, "r²SCAN+rVV10 with spin–orbit coupling": 0.95}, "below_the_conduction_band_eV": {"HSE06": 0.91, "screened hybrid": 1.12, "r²SCAN+rVV10": 0.66, "r²SCAN+rVV10 with spin–orbit coupling": 0.64}}, {"transition": "(-1/-2)", "caution": "Some of these results are doubtful; see the notes after them.", "from_the_vacuum_eV": {"HSE06": -3.89, "screened hybrid": -3.86, "r²SCAN+rVV10": -3.91, "r²SCAN+rVV10 with spin–orbit coupling": -3.91}, "above_the_valence_band_eV": {"HSE06": 2.18, "screened hybrid": 2.48, "r²SCAN+rVV10": 1.97, "r²SCAN+rVV10 with spin–orbit coupling": 1.91}, "below_the_conduction_band_eV": {"HSE06": -0.07, "screened hybrid": 0.12, "r²SCAN+rVV10": -0.3, "r²SCAN+rVV10 with spin–orbit coupling": -0.31}, "notes_on_the_results": {"caution": ["At the charge -2 the same atoms were 0.2 eV lower as another defect, in HSE06, which isn't counted."]}}], "agreement_of_the_methods": "HSE06, r²SCAN+rVV10 and rev-vdW-DF2 agree on the sign of the formation energy from the elements, and span 0.79 eV, or 10% of the largest. HSE06, screened hybrid and r²SCAN+rVV10 agree on its charge at mid-gap. From the vacuum, the 4 functionals' (+1/0) levels span 0.02 eV, or 1% of HSE06's gap. From the vacuum, the 3 functionals' (0/-1) levels span 0.01 eV, or 0% of HSE06's gap. From the vacuum, the 3 functionals' (-1/-2) levels span 0.05 eV, or 2% of HSE06's gap.", "states": [{"charge": 1, "method": "HSE06", "net_spin_μB": 1, "structure": "One Se lies 0.28 Å along the normal and 1.08 Å sideways from a site of Mo, with 2 Mo at 2.39 Å. From it, that site's other neighbours are 2 S at 3.00 Å and 2 Se at 3.21 Å. A site of S is empty, and around it Mo–Mo is 2.99 Å, against 3.21 Å in the perfect sheet. A site of Se is empty, and around it Mo–Mo is 2.99 Å, against 3.21 Å in the perfect sheet.", "largest_moments_μB": ["Se 0.34", "Se 0.34", "S 0.12", "S 0.11", "Mo -0.06", "Mo -0.06"], "Bader_charges_e": ["Se -0.43"], "one_electron_levels_in_the_gap_eV": {"HSE06": ["1.02: up, empty, 65% on Mo, 20% on S, 15% on Se", "1.30: up, empty, 65% on Mo, 20% on Se, 15% on S", "1.84: up, empty, 71% on Mo, 16% on Se, 13% on S", "1.94 (×2): up, empty, 62% on Mo, 27% on Se, 11% on S", "0.78: down, empty, 60% on Se, 24% on S, 15% on Mo", "1.01: down, empty, 63% on Mo, 20% on S, 17% on Se", "1.32: down, empty, 64% on Mo, 22% on Se, 14% on S", "1.82: down, empty, 70% on Mo, 17% on Se, 13% on S", "1.91: down, empty, 75% on Mo, 14% on Se, 11% on S", "1.96: down, empty, 47% on Mo, 42% on Se, 11% on S"], "r²SCAN+rVV10 with spin–orbit coupling": ["0.33: empty", "0.56 (×2): empty", "0.77 (×2): empty", "1.18 (×2): empty", "1.38 (×2): empty", "1.41 (×2): empty", "1.57: empty"]}, "charge_correction_eV": 0.72, "nearest_atoms": ["Se 0.00 -0.52 0.45", "Mo -1.50 1.33 0.21", "Mo 1.50 1.33 0.21", "Se 1.58 -2.56 -1.45", "Se -1.58 -2.56 -1.45", "S 1.73 -2.63 1.70", "S -1.73 -2.63 1.70", "Se 3.07 0.26 -1.48", "Se -3.07 0.26 -1.48", "Se -1.56 3.01 -1.57", "Se 1.56 3.01 -1.57", "S -3.17 0.28 1.65", "S 3.17 0.28 1.65", "Mo 3.24 -1.61 0.18", "Mo -3.24 -1.61 0.18", "S -1.62 3.09 1.71", "S 1.62 3.09 1.71", "Mo 1.71 -4.41 0.22", "Mo -1.71 -4.41 0.22"], "next_states_found": [{"higher_by_eV": {"HSE06": 0.19}, "net_spin_μB": 3, "structure": "A site of Mo is empty, and around it S–S is 3.27 Å, against 3.21 Å in the perfect sheet, S–Se is 3.11 Å, against 3.20 Å in the perfect sheet and Se–Se is 3.08 (×2) and 3.27 Å, against 3.21 Å in the perfect sheet. A site of S is empty, and around it Mo–Mo is 3.30 Å, against 3.21 Å in the perfect sheet. The two sites are 2.40 Å apart."}, {"higher_by_eV": {"HSE06": 0.24}, "net_spin_μB": 1, "structure": "A site of Mo is empty, and around it S–S is 3.25 Å, against 3.21 Å in the perfect sheet, S–Se is 3.09 and 3.13 Å, against 3.20 Å in the perfect sheet and Se–Se is 3.07, 3.10 and 3.26 Å, against 3.21 Å in the perfect sheet. A site of S is empty, and around it Mo–Mo is 3.29 Å, against 3.21 Å in the perfect sheet. The two sites are 2.40 Å apart. Its moments are opposed (a broken-symmetry state), so this isn't a true gap between multiplets."}]}, {"charge": 0, "method": "HSE06", "net_spin_μB": 0, "structure": "One Se lies 0.22 Å along the normal and 1.02 Å sideways from a site of Mo, with 2 Mo at 2.40 Å. From it, that site's other neighbours are 2 S at 3.02 Å and 2 Se at 3.19 Å. A site of S is empty, and around it Mo–Mo is 2.95 Å, against 3.21 Å in the perfect sheet. A site of Se is empty, and around it Mo–Mo is 2.95 Å, against 3.21 Å in the perfect sheet.", "Bader_charges_e": ["Se -0.38"], "one_electron_levels_in_the_gap_eV": {"HSE06": ["0.32: up, filled, 61% on Se, 25% on S, 14% on Mo", "1.19: up, empty, 64% on Mo, 18% on S, 17% on Se", "1.43: up, empty, 65% on Mo, 20% on Se, 15% on S", "1.96: up, empty, 70% on Mo, 16% on Se, 13% on S", "2.04 (×2): up, empty, 60% on Mo, 29% on Se, 12% on S", "0.32: down, filled, 61% on Se, 25% on S, 14% on Mo", "1.19: down, empty, 64% on Mo, 18% on S, 17% on Se", "1.43: down, empty, 65% on Mo, 20% on Se, 15% on S", "1.96: down, empty, 70% on Mo, 16% on Se, 13% on S", "2.04 (×2): down, empty, 60% on Mo, 29% on Se, 12% on S"], "r²SCAN+rVV10 with spin–orbit coupling": ["0.26 (×2): filled", "0.74 (×2): empty", "0.86 (×2): empty", "1.30 (×2): empty", "1.50 (×4): empty"]}, "nearest_atoms": ["Se 0.00 -0.56 0.36", "Mo -1.47 1.33 0.18", "Mo 1.47 1.33 0.18", "Se 1.67 -2.53 -1.50", "Se -1.67 -2.54 -1.50", "S -1.77 -2.60 1.71", "S 1.77 -2.60 1.71", "Se 3.08 0.27 -1.50", "Se -3.09 0.27 -1.50", "Se -1.56 3.01 -1.59", "S 3.15 0.29 1.63", "Se 1.56 3.01 -1.59", "S -3.15 0.29 1.63", "S -1.61 3.08 1.69", "S 1.61 3.08 1.69", "Mo -3.26 -1.60 0.16", "Mo 1.72 -4.35 0.19", "Mo 3.26 -1.60 0.16", "Mo -1.73 -4.35 0.19"], "next_states_found": [{"higher_by_eV": {"HSE06": 0.22}, "net_spin_μB": 2, "structure": "One Se lies 0.25 Å along the normal and 1.13 Å sideways from a site of Mo, with 2 Mo at 2.37 and 2.40 Å. From it, that site's other neighbours are 2 S at 2.99 and 3.12 Å and 2 Se at 3.09 and 3.35 Å. A site of S is empty, and around it Mo–Mo is 3.28 Å, against 3.21 Å in the perfect sheet. A site of Se is empty, and around it Mo–Mo is 3.28 Å, against 3.21 Å in the perfect sheet."}, {"higher_by_eV": {"HSE06": 0.27}, "net_spin_μB": 2, "structure": "A site of Mo is empty, and around it S–S is 3.35 Å, against 3.21 Å in the perfect sheet, S–Se is 3.15 and 3.21 Å, against 3.20 Å in the perfect sheet and Se–Se is 2.97, 3.20 and 3.37 Å, against 3.21 Å in the perfect sheet. A site of S is empty, and around it Mo–Mo is 3.29 Å, against 3.21 Å in the perfect sheet. The two sites are 2.40 Å apart."}]}, {"charge": -1, "method": "HSE06", "net_spin_μB": 1, "structure": "One Se lies 0.21 Å along the normal and 1.06 Å sideways from a site of Mo, with 2 Mo at 2.39 Å. From it, that site's other neighbours are 2 S at 3.03 Å and 2 Se at 3.19 Å. A site of S is empty, and around it Mo–Mo is 2.86 Å, against 3.21 Å in the perfect sheet. A site of Se is empty, and around it Mo–Mo is 2.86 Å, against 3.21 Å in the perfect sheet. Of the host's atoms, these have drawn together: Mo–Mo from 3.21 to 2.86 Å.", "largest_moments_μB": ["Mo 0.36", "Mo 0.36", "Mo 0.11", "Mo 0.11"], "Bader_charges_e": ["Se -0.34"], "one_electron_levels_in_the_gap_eV": {"HSE06": ["0.08: up, filled, 54% on Mo, 25% on S, 21% on Se", "0.48: up, filled, 59% on Se, 29% on S, 12% on Mo", "0.56: up, filled, 63% on Mo, 19% on S, 18% on Se", "1.65: up, empty, 64% on Mo, 21% on Se, 15% on S", "1.94: up, empty, 74% on Mo, 14% on Se, 12% on S", "2.07: up, empty, 48% on Mo, 42% on Se, 10% on S", "0.02: down, filled, 63% on Mo, 20% on S, 17% on Se", "0.48: down, filled, 62% on Se, 26% on S, 13% on Mo", "1.46: down, empty, 69% on Mo, 15% on S, 15% on Se", "1.71: down, empty, 66% on Mo, 20% on Se, 15% on S", "2.10: down, empty, 45% on Mo, 43% on Se, 12% on S"], "r²SCAN+rVV10 with spin–orbit coupling": ["0.09: filled", "0.25: filled", "0.30: filled", "0.35: filled", "0.48: filled", "0.94: empty", "1.00: empty", "1.04: empty", "1.14: empty", "1.43: empty"]}, "charge_correction_eV": 0.74, "nearest_atoms": ["Se 0.00 -0.53 0.35", "Mo 1.43 1.38 0.18", "Mo -1.43 1.38 0.18", "Se 1.65 -2.53 -1.50", "Se -1.65 -2.53 -1.50", "S -1.76 -2.59 1.70", "S 1.76 -2.59 1.70", "Se 3.04 0.25 -1.47", "Se -3.04 0.25 -1.47", "S -3.11 0.27 1.61", "S 3.11 0.27 1.61", "Se -1.55 3.04 -1.60", "Se 1.55 3.04 -1.60", "Mo 3.26 -1.66 0.17", "Mo 1.67 -4.39 0.17", "Mo -3.26 -1.66 0.17", "Mo -1.67 -4.39 0.17", "S -1.60 3.11 1.70", "S 1.60 3.11 1.70"], "next_states_found": [{"higher_by_eV": {"HSE06": 0.0}, "net_spin_μB": 1, "structure": "One Se lies 0.26 Å along the normal and 1.05 Å sideways from a site of Mo, with 2 Mo at 2.39 Å. From it, that site's other neighbours are 2 S at 3.02 Å and 2 Se at 3.21 Å. A site of S is empty, and around it Mo–Mo is 3.23 Å, against 3.21 Å in the perfect sheet. A site of Se is empty, and around it Mo–Mo is 3.23 Å, against 3.21 Å in the perfect sheet."}]}, {"charge": -2, "method": "HSE06", "net_spin_μB": 0, "structure": "One Se lies 1.03 Å sideways from a site of Mo, with 2 Mo at 2.38 Å. From it, that site's other neighbours are 2 S at 3.03 Å and 2 Se at 3.10 Å. A site of S is empty, and around it Mo–Mo is 3.38 Å, against 3.21 Å in the perfect sheet. A site of Se is empty, and around it Mo–Mo is 3.38 Å, against 3.21 Å in the perfect sheet.", "Bader_charges_e": ["Se -0.46"], "one_electron_levels_in_the_gap_eV": {"HSE06": ["0.19: filled, 42% on Se, 34% on Mo, 24% on S", "0.39: filled, 64% on Mo, 24% on Se, 12% on S", "0.52: filled, 59% on Se, 27% on S, 14% on Mo", "0.78: filled, 66% on Mo, 19% on Se, 15% on S", "1.69: empty, 56% on Mo, 23% on S, 21% on Se", "1.98: empty, 68% on Mo, 18% on Se, 15% on S"], "r²SCAN+rVV10 with spin–orbit coupling": ["0.16 (×2): filled", "0.37 (×2): filled", "0.47 (×2): filled", "0.75 (×2): filled", "1.20 (×2): empty", "1.38 (×2): empty"]}, "charge_correction_eV": 2.95, "nearest_atoms": ["Se 0.00 -0.55 0.17", "Mo -1.69 1.13 0.18", "Mo 1.69 1.13 0.18", "Se 1.70 -2.51 -1.53", "S -1.75 -2.54 1.63", "S 1.75 -2.54 1.63", "Se -1.70 -2.51 -1.53", "Se -1.60 2.95 -1.53", "Se 1.60 2.95 -1.53", "S -1.63 3.02 1.64", "S 1.63 3.02 1.64", "Se 3.19 0.26 -1.57", "Se -3.19 0.26 -1.57", "Mo 1.75 -4.31 0.16", "Mo -1.75 -4.31 0.16", "S 3.28 0.27 1.68", "S -3.28 0.27 1.68", "Mo 3.33 -1.55 0.13", "Mo -3.33 -1.55 0.13"], "next_states_found": [{"higher_by_eV": {"HSE06": 0.08}, "net_spin_μB": 0, "structure": "A site of Mo is empty, and around it S–S is 3.36 Å, against 3.21 Å in the perfect sheet, S–Se is 3.17 Å, against 3.20 Å in the perfect sheet and Se–Se is 3.06 (×2) and 3.44 Å, against 3.21 Å in the perfect sheet. A site of S is empty, and around it Mo–Mo is 3.29 Å, against 3.21 Å in the perfect sheet. The two sites are 2.40 Å apart. Its moments are opposed (a broken-symmetry state), so this isn't a true gap between multiplets."}, {"higher_by_eV": {"HSE06": 0.16}, "net_spin_μB": 2, "structure": "A site of Mo is empty, and around it S–S is 3.26 Å, against 3.21 Å in the perfect sheet, S–Se is 3.19 Å, against 3.20 Å in the perfect sheet and Se–Se is 3.08 (×2) and 3.42 Å, against 3.21 Å in the perfect sheet. A site of S is empty, and around it Mo–Mo is 3.22 Å, against 3.21 Å in the perfect sheet. The two sites are 2.40 Å apart."}]}], "lowest_neutral_shapes_of_the_search": [{"method": "r²SCAN+rVV10, roughly, in the small cell", "above_the_lowest_eV": 0.0, "net_spin_μB": 2, "structure": "A site of Mo is empty, and around it S–S is 3.37 Å, against 3.24 Å in the perfect sheet, S–Se is 3.21 Å, against 3.21 Å in the perfect sheet and Se–Se is 3.03, 3.09 and 3.40 Å, against 3.24 Å in the perfect sheet. A site of S is empty, and around it Mo–Mo is 3.31 Å, against 3.24 Å in the perfect sheet. The two sites are 2.41 Å apart."}, {"method": "r²SCAN+rVV10, roughly, in the small cell", "above_the_lowest_eV": 0.34, "net_spin_μB": 2, "structure": "A site of Mo is empty, and around it S–S is 3.06 Å, against 3.24 Å in the perfect sheet, S–Se is 2.22 and 3.21 Å, against 3.21 Å in the perfect sheet and Se–Se is 2.93, 3.19 and 3.23 Å, against 3.24 Å in the perfect sheet. A site of S is empty, and around it Mo–Mo is 3.37 Å, against 3.24 Å in the perfect sheet. The two sites are 2.41 Å apart. Of the host's atoms, these have drawn together: S–Se from 3.21 to 2.22 Å."}, {"method": "r²SCAN+rVV10, roughly, in the small cell", "above_the_lowest_eV": 0.69, "net_spin_μB": 4, "structure": "A site of Mo is empty, and around it S–S is 3.08 Å, against 3.24 Å in the perfect sheet, S–Se is 2.25 and 3.20 Å, against 3.21 Å in the perfect sheet and Se–Se is 2.95, 3.14 and 3.26 Å, against 3.24 Å in the perfect sheet. A site of S is empty, and around it Mo–Mo is 3.27 Å, against 3.24 Å in the perfect sheet. The two sites are 2.41 Å apart. Of the host's atoms, these have drawn together: S–Se from 3.21 to 2.25 Å."}, {"method": "r²SCAN+rVV10, roughly, in the small cell", "above_the_lowest_eV": 1.17, "net_spin_μB": 0, "structure": "One S lies 1.40 Å from the sheet's middle plane, bridging two atoms, with 2 Mo at 2.48 Å. A site of Mo is empty, and around it S–Se is 3.24 Å, against 3.21 Å in the perfect sheet and Se–Se is 2.88 and 3.25 (×2) Å, against 3.24 Å in the perfect sheet. A site of S is empty, and around it Mo–Mo is 3.33 Å, against 3.24 Å in the perfect sheet. A site of S is empty, and around it Mo–Mo is 3.33 Å, against 3.24 Å in the perfect sheet."}], "run_times": ["r²SCAN+rVV10 single point in our DFT code (48 atoms): 18 s on 4 vCPUs (AMD EPYC).", "r²SCAN+rVV10 rough relaxations of the search, up to eight in turn, in our DFT code, 31 runs (46 atoms): 71 to 1,682 s each on 4 vCPUs (AMD EPYC 9755).", "relaxations with a learned potential, and not DFT (46 atoms): 8 s on one shared H100.", "r²SCAN+rVV10 single point in our DFT code, 7 runs (106 to 108 atoms): 32 to 199 s each on 16 vCPUs (AMD EPYC, AMD EPYC 9755).", "r²SCAN+rVV10 relaxation in our DFT code, 27 runs (106 atoms): 102 to 605 s each on 16 vCPUs (AMD EPYC 9755).", "HSE06 single point in our DFT code (108 atoms): 18 s on one H200.", "HSE06 relaxation in our DFT code, 26 runs (106 atoms): 13 to 40 s each on one H100.", "r²SCAN+rVV10 search for a lower electronic state in our DFT code, 8 runs (106 atoms): 350 to 1,684 s each on 16 vCPUs (AMD EPYC 9755).", "HSE06 search for a lower electronic state in our DFT code, 9 runs (106 atoms): 39 to 136 s each on one H100.", "screened hybrid single point in our DFT code (108 atoms): 24 s on one H200.", "screened hybrid single point with a search for a lower electronic state in our DFT code, 5 runs (106 atoms): 40 to 108 s each on one H100.", "rev-vdW-DF2 single point in our DFT code (108 atoms): 30 s on 16 vCPUs (AMD EPYC).", "rev-vdW-DF2 relaxation with a search for a lower electronic state in our DFT code, 5 runs (106 atoms): 102 to 517 s each on 16 vCPUs (AMD EPYC 9755).", "r²SCAN+rVV10 spin–orbit single point in our DFT code (108 atoms): 14 s on one H200.", "r²SCAN+rVV10 spin–orbit single point with a search for a lower electronic state in our DFT code, 5 runs (106 atoms): 18 to 56 s each on one H100."]}